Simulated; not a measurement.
{"formula": "Ti4O3F9", "space_group": "C2", "property": "magnetic ground state among collinear orders", "method": {"name": "r²SCAN+U (U = 1.4 eV on Ti)", "program": "dft", "known_error": "On oxides and halides with a U in our tests, it told rightly whether a magnet has a net moment or is an antiferromagnet in 158 of 184, missed measured ordered moments by 0.3 μB on average, and gave an order to 10 of 11 that really have none. Its competing phases and elements may have used one too. Put on one zero, their energies agreed within 0.13 meV per atom in nine of ten, but about one magnetic run in fifty ended in another state."}, "notes": ["The moments are spins alone, and a site's is that within a sphere whose radius is about 0.4 of its atom's shortest bond.", "A label such as Ti1 counts that element's sites, in the structure's order.", "In our tests on five chlorides and bromides, the gap in r²SCAN with a U was up to 1.5 eV too narrow. We have tested no fluoride, whose gap may be several eV too narrow.", "A U can give moments to a compound with one d electron that really has none, as it does the metal SrVO₃, and VO₂, whose ions really pair."], "caution": "Some of these results are doubtful; see the notes after them.", "structure": {"cell": {"a": 9.182, "b": 5.339, "c": 9.423, "beta": 109.46}, "sites": [["Ti", "4c", 0.1097, 0, 0.8804], ["Ti", "4c", 0.1213, 0.4674, 0.3635], ["O", "2a", 0, 0.924, 0], ["O", "4c", 0.0361, 0.2154, 0.2555], ["F", "2b", 0, 0.4487, 0.5], ["F", "4c", 0.0364, 0.7085, 0.7472], ["F", "4c", 0.2868, 0.7823, 0.998], ["F", "4c", 0.2163, 0.794, 0.4926], ["F", "4c", 0.2519, 1.0655, 0.7492]], "relaxed_in": "r²SCAN+U (U = 1.4 eV on Ti)", "starting_structure": "a guess, made by putting other elements into another crystal's structure, and relaxing or resizing it with learned potentials"}, "values": {"magnetic_order": "ferromagnetic", "kind_of_order_is_decided_in_this_method": false, "net_moment_μB_per_formula_unit": 1.0, "magnetisation_T": 0.054, "site_moments_μB": {"Ti1": 0.33, "Ti2": 0.07, "O1": -0.11, "O2": -0.03}, "list_of_orders": [{"order": "parallel spins", "energy_meV_per_magnetic_atom": 0}, {"order": "spins opposed in all of the Ti1–Ti1 pairs at 3.87 Å and none at 6.76 Å", "energy_meV_per_magnetic_atom": 0.2}, {"order": "spins opposed in all of the Ti1–Ti1 pairs at 3.87 Å and half at 6.76 Å", "energy_meV_per_magnetic_atom": 0.3}, {"order": "spins opposed in none of the Ti1–Ti1 pairs at 3.87 Å and half at 6.76 Å", "energy_meV_per_magnetic_atom": 0.3}]}, "ground_state": {"method": "r²SCAN+U", "program": "dft", "energy_above_hull_meV_per_atom": 16}, "notes_on_the_results": {"notes": ["By their coarse meshes of k-points, the list's energies can be several meV off.", "The lowest orders that were compared lie within 1 meV per magnetic atom of each other, so in this method the crystal would order only below about 10 K, if at all, unless other pairs of spins couple more strongly.", "The crystal's relaxation moved far from the starting structure.", "The magnetic order is undecided, since the lowest states are too close to rank with confidence. One of them has opposed spins and no net moment, and the values are for another. The pairs that O or F bridges at over 140° are Ti–O–Ti at 3.49 Å (154°); and Ti–F–Ti at 3.87 Å (158°).", "This is the lowest state found from 11 collinear starts. The list's distances and energies, per magnetic atom, are from rougher runs with fewer k-points, on the structure relaxed from parallel spins. With the full k-points, and relaxed only where that promised a gain, the best other state lies 0.1 meV per magnetic atom higher. The gap depends on the order: in r²SCAN+U and on the same k-points, another state, with opposed spins and no net moment, has a gap that is 0.33 eV wider. The list leaves out further states, from +0.3 up. The atoms that count as magnetic here are half of the Ti.", "The electrons with a U may settle in several states, and this is the lowest that a search found in this cell."]}}